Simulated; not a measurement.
{"formula": "Ba2YCu4O8", "space_group": "Cmmm", "property": "the thermal expansion, the Grüneisen parameter, and the volume and bulk modulus when warm", "method": {"name": "quasi-harmonic phonons, starting from the crystal as relaxed in r²SCAN", "program": "The DFT code; the learned potential PET-OMAD; the learned potential PET-MAD; the learned potential PET-OMat", "settings": {"functional": "PBEsol", "axes": false}, "run_in": "PBEsol", "by_quantity": ["bulk modulus: PBEsol, Reuss's bound at 300 K, on the crystal relaxed again in that", "Grüneisen parameter: PBEsol, quasi-harmonic to first order, at 300 K, on the crystal relaxed again in that", "heat capacity: PBEsol, quasi-harmonic to first order, at constant pressure, with the electrons' part, if any, at 300 K, on the crystal relaxed again in that", "linear thermal expansion: PBEsol, quasi-harmonic to first order, at 300 K, on the crystal relaxed again in that; a mean over directions", "mean linear thermal expansion: PBEsol, quasi-harmonic to first order, on the crystal relaxed again in that; a mean over directions"], "in_general": "Phonons at a few wavevectors are calculated with the crystal pulled and pushed, after relaxing it in the chosen functional. Grüneisen's relation gives the expansion, at the volume of 0 K. Further anharmonicity and magnetic disorder are left out. For 50 simple crystals at 300 K, PBEsol and r²SCAN were typically 5–10% off measurement, and one time in ten a quarter off (Adachi, 2009; Corruccini and Gniewek, 1961; others). The DFT code gives the forces and stresses. Our own scripts take the compliance and the phonons by finite differences, and sum over the modes. Learned potentials, on structures that they relaxed, usually guide the choice of wavevectors and swelling.", "caveats": ["Learned potentials only chose its wavevectors and screened its stability.", "Here the full approximation takes each frequency as a straight line in the strain. In our test on seven cubic crystals, a fifth to a third of its rise over the first-order value came from that simplification.", "The ground state's runs didn't search the filling of the open d or f shell, so a state of lower energy, perhaps with a gap, may have been missed.", "This first-order formula was chosen here over the full quasi-harmonic one because it matched measured expansions better, and this crystal may have been among those compared."]}, "values": {"mean_linear_thermal_expansion_at_300_K_by_PBEsol_in_10⁻⁶/K": 12.9, "mean_linear_thermal_expansion_from_300_to_1000_K_by_PBEsol_in_10⁻⁶/K": 14.2, "mean_Grüneisen_parameter_at_300_K_by_PBEsol": 1.62, "thermal_pressure_coefficient_at_300_K_by_PBEsol_in_MPa/K": 4.33, "Reuss_bulk_modulus_at_300_K_by_PBEsol_in_GPa": "106.6 (and 116.7 at 0 K without vibrations)", "heat_capacity_at_constant_pressure_at_300_K_by_PBEsol_in_J/(K·mol_of_atoms)": 21.7, "volume_at_300_K_with_vibrations_by_PBEsol_in_Å³_per_atom": "13.33 (and 13.13 without them)", "mean_linear_thermal_expansion_at_300_K_in_the_full_quasi-harmonic_approximation_by_PBEsol_in_10⁻⁶/K": 14.2, "share_of_the_positive_part_of_the_expansion_at_300_K_that_modes_with_a_negative_Grüneisen_parameter_cancel_by_PBEsol_in_%": 0}, "structure": {"cell": {"a": 3.854, "b": 27.102, "c": 3.857}, "sites": [["Ba", "4i", 0, 0.1352, 0], ["Y", "2a", 0, 0, 0], ["Cu", "4j", 0, 0.2872, 0.5], ["Cu", "4j", 0, 0.4389, 0.5], ["O", "4i", 0, 0.4472, 0], ["O", "4j", 0, 0.0525, 0.5], ["O", "4j", 0, 0.2182, 0.5], ["O", "4j", 0, 0.3543, 0.5]], "relaxed_in": "r²SCAN", "starting_structure": "a measured one from the Crystallography Open Database"}, "notes_on_the_results": {"notes": ["Thermal expansion, quasi-harmonic to first order, in the DFT code with PBEsol, after relaxing the crystal again in that method, to 13.13 Å³ per atom. There it has lost its moments, so these are the phonons of another electronic state. The phonons are frozen waves at 6 special wavevectors, in supercells of up to 60 atoms, with the crystal pulled and pushed by up to 0.8%. As a check, a set that samples the zone more coarsely (2 special wavevectors, in supercells of up to 30 atoms) gives a mean coefficient of 12.2 × 10⁻⁶/K and a mean Grüneisen parameter of 1.53. Both sets were chosen by the learned potentials PET-OMAD and PET-MAD, which give 12.8 and 10.9 × 10⁻⁶/K for the mean coefficient, on structures that the potentials relaxed and DFT didn't.", "At 300 K the mean linear coefficient is 12.9 × 10⁻⁶/K. The mean coefficient is 7.6 at 100 K, 11.4 at 200 K, 13.6 at 400 K, 14.0 at 500 K, 14.4 at 700 K, 14.6 at 1000 K and 14.6 at 1300 K, and averages 14.2 from 300 to 1000 K. The modes and the stiffness are kept as at 0 K, so a real crystal's coefficient usually rises further when hot.", "At 300 K the coefficient is the mean Grüneisen parameter, 1.62, times the heat capacity, 2.67 J/(K cm³), over three times the bulk modulus, 111.8 GPa by Reuss's bound, all at the volume that zero-point motion gives at 0 K. The first two multiply to the thermal pressure coefficient, by which the pressure rises at fixed volume: 4.33 MPa/K. The full quasi-harmonic approximation, which lets the crystal soften as it swells, gives 14.2 × 10⁻⁶/K, which is no surer. Here the full approximation takes each frequency as a straight line in the strain. In our test on seven cubic crystals, a fifth to a third of its rise over the first-order value came from that simplification.", "The lowest third of the modes, at 110 cm⁻¹ on average and with 38% of their kinetic energy on Ba, have a Grüneisen parameter of 2.23, and add 6.8 × 10⁻⁶/K to the mean coefficient. For the middle third (245 cm⁻¹, 57% on O) those are 1.30 and 3.6, and for the highest (461 cm⁻¹, 90% on O) 1.22 and 2.6. In the coarser set of wavevectors the parameters differ from these by up to 0.14, and the frequencies by up to 12%. Modes with a negative Grüneisen parameter cancel under 1% of what the rest adds. In the coarser set that share is 1%.", "Zero-point motion changes the static crystal's volume by +0.73%, and warming to 300 K by a further +0.77%, which makes 13.33 Å³ per atom. That takes the bulk modulus from the static crystal's 116.7 GPa to 106.6. The heat capacity at 300 K is 21.3 J/(K·mol of atoms) at constant volume, and 21.7 at constant pressure. Of each, 0.2 is the electrons'.", "The calculated modes' frequencies follow, in cm⁻¹ at the volume of 0 K, with each one's Grüneisen parameter under an even pressure in brackets. At the zone-boundary point q = (1, 0, 0) ≡ (0, 1, 0), which stands for 12.5% of the zone: 15 (3.42), 34 (2.22), 35 (1.60), 38 (1.08), 54 (5.00), 64 (2.89), 76 (2.12), 78 (4.77), 85 (1.73), 110 (1.74), 117 (3.83), 121 (1.30), 123 (4.88), 133 (1.53), 134 (1.58), 138 (1.96), 152 (1.92), 167 (1.36), 168 (1.67), 172 (1.90), 187 (1.03), 197 (1.08), 212 (1.63), 231 (0.91), 234 (1.29), 260 (0.71), 281 (1.49), 296 (1.08), 311 (1.01), 327 (1.09), 329 (1.65), 333 (1.12), 353 (0.99), 355 (1.65), 397 (0.93), 475 (1.03), 490 (1.07), 513 (1.10), 547 (0.96), 552 (0.90), 556 (2.21), 560 (2.18), 577 (0.75), 584 (1.13), 591 (0.96). At q = (1/2, 1/2, 0), which stands for 12.5% of the zone: 77 (2.98), 81 (3.22), 81 (3.18), 87 (3.32), 102 (2.90), 108 (1.88), 108 (1.90), 113 (2.52), 124 (1.38), 125 (2.09), 142 (1.30), 147 (0.92), 174 (0.56), 175 (2.07), 176 (2.23), 176 (0.61), 187 (0.46), 189 (0.45), 194 (0.83), 233 (2.17), 257 (1.07), 261 (1.37), 266 (0.98), 2 × 276 (1.19), 287 (1.09), 287 (1.00), 308 (1.89), 326 (1.01), 331 (0.83), 331 (0.99), 344 (1.67), 364 (0.90), 372 (1.13), 421 (0.86), 430 (0.80), 431 (0.80), 443 (0.81), 447 (0.70), 499 (0.96), 499 (0.97), 540 (2.38), 551 (2.29), 576 (1.20), 576 (1.22). At q = (0, 1, 1/4), which stands for 25.0% of the zone: 48 (1.75), 62 (2.11), 65 (3.26), 78 (1.91), 79 (4.41), 80 (4.02), 98 (3.21), 101 (1.09), 106 (1.88), 114 (1.31), 121 (3.02), 121 (3.26), 136 (1.57), 153 (1.33), 155 (0.97), 158 (2.11), 171 (1.16), 171 (1.58), 192 (1.21), 201 (0.86), 208 (1.69), 210 (2.25), 220 (1.45), 228 (1.16), 271 (1.10), 281 (1.20), 297 (1.53), 309 (1.23), 316 (1.28), 318 (1.16), 331 (1.33), 347 (1.03), 360 (1.30), 363 (1.15), 405 (1.14), 468 (1.30), 483 (1.54), 490 (2.44), 502 (1.95), 514 (1.15), 540 (0.95), 548 (0.90), 577 (0.76), 584 (1.20), 584 (1.05). At q = (1/2, 1/2, 1/4), which stands for 25.0% of the zone: 77 (4.02), 85 (3.91), 99 (2.54), 101 (1.97), 103 (1.41), 105 (1.22), 118 (1.93), 121 (1.94), 139 (1.11), 139 (1.45), 139 (1.47), 145 (1.63), 164 (0.85), 168 (2.04), 170 (1.97), 186 (1.09), 186 (1.12), 211 (2.39), 224 (0.92), 230 (2.24), 247 (2.29), 247 (1.04), 254 (1.27), 266 (0.96), 267 (1.01), 275 (1.26), 280 (1.27), 291 (0.92), 295 (0.90), 319 (0.86), 320 (1.07), 325 (0.97), 349 (1.20), 388 (1.04), 418 (1.54), 424 (1.10), 426 (0.89), 429 (1.17), 458 (0.90), 488 (1.05), 488 (1.08), 520 (1.59), 525 (1.56), 578 (1.29), 579 (1.29). At q = (1, 0, 1/2) ≡ (0, 1, 1/2), which stands for 12.5% of the zone: 58 (0.07), 74 (3.38), 83 (6.58), 87 (2.81), 87 (2.79), 90 (4.25), 92 (1.41), 111 (1.04), 113 (2.82), 122 (1.18), 123 (0.97), 123 (0.48), 149 (2.37), 157 (2.75), 180 (0.60), 183 (0.59), 184 (1.32), 195 (1.51), 204 (0.65), 206 (1.17), 226 (1.00), 237 (1.03), 258 (1.70), 264 (2.48), 273 (1.34), 305 (1.31), 310 (1.23), 312 (1.54), 321 (1.31), 324 (1.19), 330 (1.27), 341 (1.10), 370 (0.96), 371 (0.96), 426 (1.21), 447 (2.27), 452 (2.49), 469 (1.58), 493 (1.15), 512 (1.12), 532 (0.95), 542 (0.90), 576 (0.76), 577 (1.11), 584 (1.23). At q = (1/2, 1/2, 1/2), which stands for 12.5% of the zone: 76 (4.61), 84 (4.08), 95 (−0.66), 97 (−0.60), 111 (2.08), 113 (1.85), 129 (3.01), 133 (1.03), 133 (1.05), 133 (3.08), 138 (5.14), 158 (0.95), 158 (1.65), 162 (1.98), 165 (1.59), 166 (1.51), 187 (1.47), 188 (1.48), 225 (2.56), 227 (0.74), 230 (1.98), 255 (0.60), 257 (1.54), 259 (0.75), 262 (1.53), 288 (0.89), 289 (1.20), 290 (1.12), 290 (1.91), 307 (0.72), 307 (0.71), 325 (1.44), 328 (1.09), 389 (2.11), 396 (1.03), 403 (2.00), 423 (0.85), 423 (0.84), 478 (0.93), 481 (0.92), 481 (0.98), 513 (1.26), 517 (1.21), 578 (1.29), 579 (1.29). Here q is in the reciprocal axes of the conventional cell. After ≡ comes the shortest equivalent wavevector.", "In DFT the crystal is stable at the wavevectors that were calculated, near the volume that zero-point motion gives it, and hasn't been tested elsewhere. The electrons are smeared by 0.25 eV, which can hide an instability that comes from states near the Fermi level. The crystal is stable throughout the zone in the learned potentials PET-OMAD, PET-MAD and PET-OMat, on structures that the potentials relaxed and DFT didn't. Left out are defects, melting and other changes of phase, and any anharmonicity beyond the modes' shift with strain."]}, "run_times": {"this_calculation": ["PBEsol single point, 21 runs: from 19 s to 58 s (both of those: 15 atoms, 196 k-points) on 4 vCPUs (AMD EPYC), summing to 18 min.", "PBEsol single point, 137 runs: from 13 s (30 atoms, 72 k-points) to 2.8 min (60 atoms, 60 k-points) on 16 vCPUs, summing to 77 min.", "PBEsol relaxation, 2 runs (30 atoms, 6 steps): 22 s (100 k-points) and 50 s (243 k-points) on 16 vCPUs (AMD EPYC).", "The learned potential PET-OMAD, relaxation, and quasi-harmonic phonons in supercells (15-atom unit cell): 82 s on 4 vCPUs (AMD EPYC).", "The learned potential PET-MAD, relaxation, and quasi-harmonic phonons in supercells (15-atom unit cell): 1.8 min on 4 vCPUs (AMD EPYC).", "The learned potential PET-OMat, relaxation, and quasi-harmonic phonons in supercells (15-atom unit cell): 80 s on 4 vCPUs (AMD EPYC).", "Together these used 22 vCPU-hours."]}}